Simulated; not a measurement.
{"material": "rutile TiO₂ with 1 Hf for Ti in 8 formula units, stress-free", "wanted": "its energy against competing phases", "series": ["rutile TiO₂ with 1 M for Ti in 8 formula units, stress-free: M changes", "rutile TiO₂ with n times 1 Hf for Ti, in the lowest arrangement found, stress-free: the share changes", "rutile TiO₂ with n times 1 Hf for Ti, with its cations in a quasi-random order, stress-free: the share changes"], "method": "Plane-wave PAW DFT in VASP 6.6.1 (a patched build, r10), at 0 K and without spin, in a neutral periodic cell, Ti₇HfO₁₆. It has a cutoff of 600 eV, mostly the GW potentials, a correction for Pulay stress, and 16 k-points, moved a quarter of a step off Γ. The learned potential PET-MAD searched for distortions from 34 shaken starts, and PBEsol relaxed its lowest minimum. Each functional relaxed the atoms and the lattice itself, and went on downhill wherever a vibration at Γ was unstable, alone or with a strain, whose stiffness was taken from the learned potential. So only distortions with this cell's period were tried. Each other phase has its own search and relaxations, in a cell and on a k-mesh of its own. The α-PbO₂-type and brookite cells had no test of their vibrations in DFT. HSE06's energies are for the r²SCAN+rVV10 structures, as PBEsol's on a fine k-mesh plus the hybrid's change from it on a coarse one.", "definitions": "A formula unit is that of the undoped host, TiO₂, with its share of any added or missing atoms. Energies have no zero-point or thermal part, and no surfaces. A cell's framework is the bonds of the cations on Ti's sites, up to 1.3 times each one's mean length. The cell counts as its phase while it keeps most of the ideal framework's bonds, gains few others, and keeps roughly its shape, so it may be tilted, distorted, or rebuilt around a dopant. Coordinations are Hoppe's effective ones.", "known_errors": ["Against measurements, where the first method is judged by marks that were set beforehand.", "The enthalpy from undoped rutile to anatase, brookite and α-PbO₂-type TiO₂, in r²SCAN+rVV10, PBEsol, the LDA and HSE06: 3 changes are off by 169%, 287%, 240% and 305% of their mean size (mark 50%); the sign is right in 0, 0, 0 and 0 of 3 (mark 100%). That misses.", "Every method here puts undoped anatase, brookite and α-PbO₂-type TiO₂ below rutile, though all three are measured to lie above it.", "In four cases, finer k-meshes moved these energies by up to 1.5 meV per formula unit (6% of that difference), and HSE06's by up to 4 meV (1% of that one).", "A doped cell is one arrangement, and not an average over them. So the arrangement, and the cell's shape, can decide the sign of a change, and of a trend with the share.", "The learned potential slightly favours polar forms. Of the first 135 cells that were searched again from another seed, two ended lower, by 1 and 4 meV per formula unit. "], "the anatase phase's energy over the rutile one's, in meV per formula unit": {"r²SCAN+rVV10": -3.3, "PBEsol": -62.9, "LDA": -36.8, "HSE06": -90.9, "methods_agree_on_the_sign": "yes"}, "the α-PbO₂-type phase's energy over the rutile one's, in meV per formula unit": {"r²SCAN+rVV10": -41.4, "PBEsol": -34.8, "LDA": -44.2, "HSE06": -20.8, "methods_agree_on_the_sign": "yes"}, "the brookite phase's energy over the rutile one's, in meV per formula unit": {"r²SCAN+rVV10": -20.3, "PBEsol": -45.1, "LDA": -37.5, "HSE06": -45.5, "methods_agree_on_the_sign": "yes"}, "changes": {"from": "rutile TiO₂, stress-free", "the anatase phase's energy over the rutile one's, in meV per formula unit": {"r²SCAN+rVV10": 1.0, "PBEsol": -0.1, "LDA": -2.2, "HSE06": 0.4, "methods_agree_on_the_sign": "too close to tell"}, "the α-PbO₂-type phase's energy over the rutile one's, in meV per formula unit": {"r²SCAN+rVV10": -14.8, "PBEsol": -12.4, "LDA": -15.7, "HSE06": -14.6, "methods_agree_on_the_sign": "yes"}, "the brookite phase's energy over the rutile one's, in meV per formula unit": {"r²SCAN+rVV10": -4.6, "PBEsol": -3.8, "LDA": -6.1, "HSE06": -4.7, "methods_agree_on_the_sign": "yes"}}, "each_phase_in_r²SCAN+rVV10": {"rutile": {"space_group": "C2/m", "a_b_c_A": [4.621, 4.621, 2.987], "volume_per_formula_unit_A3": 31.88, "mean_bond_A_and_coordination": {"Ti": [1.954, 5.8], "Hf": [2.057, 6.0]}, "framework's_bonds": {"ideal": 48, "lost": 0, "new": 0}, "largest_shift_from_an_ideal_site_A": 0.14, "HSE06_gap_eV": 3.54}, "anatase": {"space_group": "P-42m", "a_b_c_A": [3.8, 3.8, 9.676], "volume_per_formula_unit_A3": 34.92, "mean_bond_A_and_coordination": {"Ti": [1.949, 5.9], "Hf": [2.047, 5.9]}, "framework's_bonds": {"ideal": 48, "lost": 0, "new": 0}, "largest_shift_from_an_ideal_site_A": 0.11, "HSE06_gap_eV": 3.69}, "α-PbO₂-type": {"space_group": "C2", "a_b_c_A": [4.589, 5.526, 4.92], "volume_per_formula_unit_A3": 31.19, "mean_bond_A_and_coordination": {"Ti": [1.942, 5.5], "Hf": [2.06, 5.8]}, "framework's_bonds": {"ideal": 48, "lost": 0, "new": 0}, "largest_shift_from_an_ideal_site_A": 0.16, "HSE06_gap_eV": 4.37}, "brookite": {"space_group": "P1", "a_b_c_A": [9.261, 5.48, 5.168], "volume_per_formula_unit_A3": 32.78, "mean_bond_A_and_coordination": {"Ti": [1.945, 5.7], "Hf": [2.057, 5.9]}, "framework's_bonds": {"ideal": 48, "lost": 0, "new": 0}, "largest_shift_from_an_ideal_site_A": 0.16, "HSE06_gap_eV": 4.01}}, "run_times": ["a search with the learned potential PET-MAD, 4 runs (24 atoms): 52 to 98 s each on 16 vCPUs (AMD EPYC, Intel Xeon).", "PBEsol relaxation in VASP, 8 runs (24 atoms): 82 to 210 s each on 16 vCPUs (AMD EPYC, Intel Xeon).", "PBEsol forces on displaced atoms in VASP, 5 runs (24 atoms): 677 to 1,347 s each on 16 vCPUs (AMD EPYC, Intel Xeon).", "r²SCAN+rVV10 relaxation in VASP, 4 runs (24 atoms): 311 to 1,061 s each on 16 vCPUs (AMD EPYC).", "PBEsol permittivity and Born charges by perturbation theory in VASP, 3 runs (24 atoms): 523 to 1,346 s each on 16 vCPUs (AMD EPYC, Intel Xeon).", "r²SCAN+rVV10 forces on displaced atoms in VASP, 6 runs (24 atoms): 422 to 974 s each on 16 vCPUs (AMD EPYC, Intel Xeon).", "r²SCAN+rVV10 relaxation under constant forces in VASP, 2 runs (24 atoms): 1,397 to 1,627 s each on 16 vCPUs (AMD EPYC).", "r²SCAN+rVV10 levels on a fine mesh in VASP (24 atoms): 707 s on 16 vCPUs (AMD EPYC).", "PBEsol relaxation under constant forces in VASP (24 atoms): 895 s on 16 vCPUs (AMD EPYC).", "PBEsol levels on a fine mesh in VASP, 5 runs (24 atoms): 166 to 405 s each on 16 vCPUs (AMD EPYC, Intel Xeon).", "LDA relaxation in VASP, 4 runs (24 atoms): 68 to 332 s each on 16 vCPUs (AMD EPYC, Intel Xeon).", "LDA forces on displaced atoms in VASP, 3 runs (24 atoms): 486 to 777 s each on 16 vCPUs (AMD EPYC).", "LDA permittivity and Born charges by perturbation theory in VASP (24 atoms): 1,055 s on 16 vCPUs (AMD EPYC).", "LDA relaxation under constant forces in VASP (24 atoms): 508 s on 16 vCPUs (Intel Xeon).", "LDA levels on a fine mesh in VASP (24 atoms): 417 s on 16 vCPUs (AMD EPYC).", "HSE06 single point in VASP, 4 runs (24 atoms): 610 to 1,134 s each on 32 vCPUs (AMD EPYC, Intel Xeon).", "dielectric-dependent hybrid single point in VASP (24 atoms): 800 s on 32 vCPUs (AMD EPYC)."]}